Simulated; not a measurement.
{"formula": "Li4CaB10O16(OH)4", "space_group": "Pnc2", "property": "point defect", "of": {"defect": "Ca on Li's site", "site": ["Li", "4c", 0.3246, 0.5464, 0.1907]}, "method": {"name": "r²SCAN supercell at one k-point, searched from several starting structures in PBEsol, corrected for its size, and set against HSE06's band edges", "program": "VASP 6.6.1, with our DFT code for the band edges and the permittivity, and pydefect 0.10.1 for the correction"}, "notes": ["This Ca has its usual valence at a charge of +1, so at −1 and −3 the last electrons may be trapped on the host's atoms beside it. Only the nearest neighbours are listed, so longer bonds may be left out.", "The remaining notes are on the crystal's structure and ground state.", "The gap in r²SCAN is typically 20 to 30% too narrow, by our tests."], "caution": "Some of these results are doubtful; see the notes after them.", "values": {"stable_charges": null, "transition_levels": null, "formation_energy_with_fermi_level_at_valence_band_top_eV": null, "formation_energy_with_fermi_level_in_mid_gap_eV": null}, "structure": {"cell": {"a": 8.284, "b": 8.793, "c": 9.335}, "sites": [["Li", "4c", 0.1767, 0.057, 0], ["Li", "4c", 0.3246, 0.5464, 0.1907], ["Ca", "2a", 0, 0, 0.372], ["H", "4c", 0.3194, 0.1211, 0.3649], ["H", "4c", 0.3147, 0.6475, 0.7686], ["B", "2a", 0, 0, 0.7206], ["B", "2b", 0.5, 0, 0.9676], ["B", "4c", 0.0714, 0.7484, 0.608], ["B", "4c", 0.1821, 0.225, 0.752], ["B", "4c", 0.3165, 0.7231, 0.4516], ["B", "4c", 0.4304, 0.2399, 0.0945], ["O", "4c", 0.0665, 0.1811, 0.1611], ["O", "4c", 0.0976, 0.5976, 0.1191], ["O", "4c", 0.1016, 0.0932, 0.8077], ["O", "4c", 0.1779, 0.6606, 0.5354], ["O", "4c", 0.2193, 0.1753, 0.3747], ["O", "4c", 0.2441, 0.6685, 0.8481], ["O", "4c", 0.3257, 0.1752, 0.6744], ["O", "4c", 0.3944, 0.0925, 0.0641], ["O", "4c", 0.399, 0.5996, 0.3815], ["O", "4c", 0.4277, 0.6935, 0.051]], "relaxed_in": "r²SCAN", "starting_structure": "a calculated one from the Materials Project"}, "ground_state": {"method": "r²SCAN", "program": "our DFT code", "energy_above_hull_meV_per_atom": 2, "magnetic_order": "none"}, "notes_on_the_results": {"notes": ["Charges from +1 to −3 were calculated, in a supercell of 156 atoms whose images lie 12.1 Å apart. There, at one mean-value k-point, away from Γ, VASP relaxed 21 defect structures with PBEsol, and then, with r²SCAN, the best at each charge that the defect held. A relaxation stops, often at its first step in the second functional, once it is predicted to gain under 4 meV more in the first or 8 meV in the second, and that gain is counted. One that runs out of steps may have up to 50 meV left. The size correction (after Kumagai and Oba) uses a static permittivity of 6.5 to 8.6 by axis. Of two sites it is on the one that is lowest at a charge of +1, by 0.25 eV in PBEsol. Its other charges were started only there, and on another site its levels may differ.", "The band edges are HSE06's, by our DFT code, 6.9 eV apart. Aligned by the mean electrostatic potential, HSE06's valence-band top lies 0.86 eV below r²SCAN's, and its conduction-band bottom 0.39 eV above r²SCAN's, whose gap is 5.60 eV with the supercell's settings. Unless it is said below, a deep level stays put while those edges move, so its depth changes by that edge's shift.", "The defect's levels aren't settled, since at a charge of −1, −2 and −3 a run didn't finish or didn't settle.", "The study goes on without counting those runs of the defect, so none of the numbers below is settled. As the Fermi level rises through the gap, the defect's charge goes from +1 to −1, then −3. (+1/−1) isn't settled: at a charge of 0, the search for a trapped electron found only one that has at most a quarter of its orbital on any one atom, and whose depth this method can't give. Such a carrier can still be a small polaron that one atom shares with its neighbours. By r²SCAN or r²SCAN+rVV10, with the self-interaction taken out, most that we examined had over two thirds of their orbital on seven atoms. Whatever that state's energy, the charges +1 and −1 cross 4.55 eV above the valence-band top and 2.30 eV below the conduction-band bottom, so the donor level is at least that deep. The charge of −1 may not be stable at all, since the state at a charge of 0 may lie lower. (−1/−3) lies 4.95 eV above the valence-band top and 1.90 eV below the conduction-band bottom. It takes more than one electron at once (negative U), and there the charge −2 lies 2.03 eV higher.", "At a charge of +1, it has 5 O at 2.17 to 2.51 Å, where Li had 5 O at 1.94 to 2.47 Å, and lies 0.4 Å off the site. At a charge of −1, it has 6 O at 2.14 to 2.50 Å and 1 H at 2.45 Å, where Li had 5 O at 1.94 to 2.47 Å, and lies 0.4 Å off the site, and 2 H atoms have moved 1.1 to 1.5 Å off their sites. At a charge of −3, it has 6 O at 2.22 to 2.53 Å, where Li had 4 O at 1.94 to 2.05 Å (of which 1 O is now 3.27 Å away), and lies 1.3 Å off the site, and one H atom has moved 2.3 Å towards the defect's site.", "Formation energy, not settled: 1.66 eV with the Fermi level in mid-gap (−1.77 eV at the valence-band top and −3.32 eV at the conduction-band bottom), under the conditions of growth that favour the defect most, with chemical potentials, counted from the elements at 0 K, of −5.70 eV for Ca and −2.87 eV for Li, in equilibrium with H₂ gas at 1000 K and 1 bar, solid CaB₃O₅(OH) from the Materials Project, solid Ca₂B₈O₁₃(OH)₂ from the Materials Project, solid CaB₃O₄(OH)₃ from the Materials Project and solid Li₃B₅O₈(OH)₂ from the Materials Project. Under the conditions that favour it least, it costs 0.37 eV more. Where the energy is below zero, the defect would form until it had moved the Fermi level. These energies put the crystal 2 meV per atom above its competing phases of other formulas, which is within the functional's error, so it is taken as level with them, which narrows the chemical potentials' range or fixes them.", "At a charge of 0, −1, −2 and −3 at least one starting structure didn't settle, or rearranged the whole cell, and is left out. At a charge of −1 the extra electrons spread widely from each of the search's usual starting structures that settled in PBEsol, whose conduction band lies too low. So four distorted starting structures were relaxed again at a k-point where that band lies 0.27 eV higher. The lowest structure that kept those electrons localised was relaxed in r²SCAN at the usual k-point, and kept them there too.", "These further numbers aren't settled. A state at a charge of 0 isn't counted, since a carrier might trap itself more deeply. If it is counted, then by r²SCAN's own states, at +1, 0, −1, −2 and −3, the metastable (+1/0) lies 1.00 eV below the conduction-band bottom. At a charge of 0 the search for a trapped electron found one that is bound by 1.70 eV, but only 23% of it lies on its leading atom. The distortion that traps the electron costs 2.81 eV, so that its light would peak at 2.34 eV."], "on_the_method": {"known_error": "This sort of defect wasn't checked systematically, but donors' levels deeper than 0.1 eV were 0.4 eV from measured ones on average, and anion vacancies' 0.6 eV; formation energies were 0.5 eV off for Schottky and Frenkel pairs, nearly all in halides, and a like calculation of neutral oxygen vacancies was 0.8 eV off."}}, "run_times": {"this_property": ["Our DFT code, r²SCAN single point (78 atoms, 3×3×3 k-mesh): 28 s on 16 vCPUs (Intel Xeon).", "Our DFT code, HSE06 single point (78 atoms, 8 k-points): 5.0 min on 16 vCPUs (Intel Xeon).", "Our DFT code, r²SCAN single point with band energies (78 atoms, 36 k-points, bands at 4 k-points): 17 s on 16 vCPUs (AMD EPYC).", "Our DFT code, r²SCAN DFPT Γ-point phonons, permittivity and Born charges with their ground state (78 atoms, 3×3×3 k-mesh, further k-points of its own for the field's response): 13 min on 16 vCPUs (Intel Xeon).", "pydefect, finite-size charge corrections, 26 runs: 2 to 3 s each on 4 vCPUs, summing to 59 s.", "Its runs, timed or not, include those on the perfect crystal, and any on an element, but not those behind its hull of competing phases."]}}